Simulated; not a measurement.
{"film": "amorphous InGaZnO₄", "defect": "an oxygen vacancy", "method": "Plane-wave PAW DFT in VASP 6.6.1, with the potentials In_d, Ga_d_GW, Zn, O and H, at 450 eV, in a periodic amorphous cell of about 72 metal atoms, made self-consistent at the one k-point (¼, ¼, ¼). Each run begins with a rough one in PBEsol, which in a charged cell gives a BRMIX warning, as it starts from neutral atoms. Every run is a single point at a structure that r²SCAN relaxed in our DFT code, in a cell that a learned potential had quenched. A defect's structure is a minimum from a search about one site. It needn't be the lowest there, nor its charge the stable one. The cell has one defect for about 100 O, and a uniform background cancels any charge. Its O are matched to the perfect film's by the least movement, which also names any vacant site, and a distance from the defect is from the nearest of that site and its H. The O K edge is the absorption of X-rays by one O's 1s electron, in the dipole approximation, as the mean of three polarisations. The cell is made self-consistent, without spin, with a whole 1s electron or half of one taken from that O and from the cell, in the meta-GGA r²SCAN or LAK. With that density held, the empty levels are found at four special k-points. A line's energy is its level, plus the cost in total energy of the whole hole in the same functional, plus one constant for each method, which puts crystalline ZnO's highest peak at 537.6 eV, the median of seven published spectra, which span 1.1 eV. Lines are Gaussians, 1 eV wide at half height, and there are no vibrations or excitations of a second electron. Everything is for 528 to 548 eV. The edge is where the cross-section first reaches 0.25 Mb, the mean energy is weighted by it, and a peak is a maximum that stands out by 3% of the highest. An initial-state shift is the depth of r²SCAN's 1s level with no hole, less the mean in the perfect cell. For that, the levels of the half of the atoms that lie furthest from the defect are aligned with the perfect cell's. The O is the hydroxyl's, or at a vacancy the one within 4 Å whose level the vacancy changes most, up or down. It's compared with the O at the same site of the perfect film. A film's spectrum would be the mean over all its O. In, Ga and Zn count as bonded to O within 2.65, 2.35 and 2.5 Å, and to H within 2.45, 2.2 and 2.25, and H to O within 1.3.", "film's_making": "The film is modelled by 8 cubic, periodic and stoichiometric cells of 168 atoms, with no surface and no hydrogen of their own. A learned potential cooled each from a melt, at 10 K/ps from 1,900 to 700 K, at no pressure. r²SCAN relaxed the cells to zero pressure, though a cube keeps a shear stress of about 1 GPa, and aged them: it put a vacancy (neutral, and +2) or a proton at each O, or a hydride beside each metal atom, relaxed, undid that and relaxed again, and kept any form that was over 0.04 eV lower with no O–O or metal–metal bond. A wider search can still find lower ones. A sputtered or ALD film isn't made so, and its structure may differ.", "known_errors": "At three sites in r²SCAN with a whole hole, a 3×3×3 mesh in place of the four k-points changed the cross-section by 1% on average, and moved the edge and peaks by at most 0.1 eV, though a faint peak can come or go. No larger cell was tried, and no second code has repeated a spectrum.", "lab_check": "Six measured peaks of crystalline β-Ga₂O₃, In₂O₃ and Mg(OH)₂ were compared with our nearest ones. On the scale that we had fixed beforehand, from the highest peaks of ZnO and MgO, r²SCAN's with a whole hole were 1.0 eV off on average, or 30% of the peaks' spacing, which misses our bar of 15%. That matched different peaks of MgO, so after seeing the spectra we set the scale here on ZnO alone. On it the miss is 0.5 eV (15%) with a whole hole in either functional, which is no fresh test. Half a hole does as well on the oxides, but gives no separate first peak in the hydroxide. The heights weren't checked, and we found no measured spectrum of a film like these or of a defect.", "series": "O K edges: oxygen vacancies in amorphous InGaZnO₄", "cell": {"name": "cell 5, site 89", "atoms_with_no_defect": "In24 Ga24 Zn24 O96", "side_Å": 12.84, "film's_density_g/cm³": 5.84}, "charge": "0", "metals_about_the_vacant_site_in_the_perfect_film": "InZn3", "atoms_within_4_Å_of_the_defect_or_described_below,_by_their_numbers_in_this_cell,_xyz_in_Å": "the vacant site: 0.00 0.00 0.00; Zn 56: 0.88 0.00 -1.36; In 19: -1.19 -1.23 0.04; Zn 54: -0.65 1.68 0.26; O 98: 1.09 2.19 0.97; O 163: 2.64 -0.36 -0.33; O 93: -2.76 0.45 -0.03; Zn 61: 2.35 0.65 1.42; O 88: 0.27 -1.64 -2.54; O 82: -0.06 -3.12 -0.12; O 114: -2.18 -1.40 1.96; Zn 57: -0.49 -1.19 3.04; O 137: -1.47 2.70 -1.24; O 85: 2.07 1.57 -2.07; O 81: 1.53 -0.27 2.94; O 87: -2.03 2.50 1.52; O 121: -2.74 -1.90 -1.31; Ga 37: 0.99 -3.09 -1.63; In 4: 2.55 2.95 -0.42; Ga 25: -3.60 -0.06 -1.67", "about_this_form": ["In r²SCAN this form's highest filled level lies 0.3 to 0.7 eV under the conduction edge. ", "The film doesn't go back once this defect is undone, so its changes include a lasting rearrangement."], "O": "atom 137", "is": "the most changed O within 4 Å", "neighbours_(and_how_many_O_each_metal_has)": "Zn at 1.99 Å (4 O), In at 2.01 Å (5 O), In at 2.18 Å (6 O)", "from_the_defect_Å": 3.32, "in_the_perfect_film": "Zn at 2.02 Å (4 O), In at 2.05 Å (5 O), In at 2.25 Å (5 O), In at 2.34 Å (6 O)", "moved_from_there_Å": 0.23, "initial-state_shift_in_r²SCAN_eV": -0.2, "of_which_the_change_from_the_perfect_film_eV": -0.49, "absorption_in_the_perfect_film": {"cross-section_in_Mb_at_every_0.5_eV_from_528_eV": {"r²SCAN, whole hole": "0.00 0.00 0.00 0.00 0.00 0.02 0.08 0.18 0.39 0.77 1.12 1.11 0.89 0.76 0.74 0.75 0.74 0.74 0.80 0.76 0.58 0.50 0.49 0.51 0.51 0.42 0.36 0.37 0.41 0.43 0.43 0.38 0.32 0.31 0.30 0.31 0.33 0.32 0.31 0.37 0.44", "r²SCAN, half a hole": "0.00 0.00 0.00 0.00 0.01 0.04 0.10 0.22 0.44 0.77 1.11 1.14 0.95 0.84 0.88 0.89 0.88 0.95 1.01 0.87 0.74 0.70 0.71 0.72 0.59 0.47 0.45 0.48 0.52 0.55 0.50 0.42 0.38 0.36 0.35 0.36 0.37 0.34 0.38 0.45 0.47", "LAK, whole hole": "0.00 0.00 0.00 0.00 0.01 0.04 0.11 0.21 0.45 0.83 1.10 1.03 0.85 0.74 0.73 0.72 0.70 0.70 0.76 0.71 0.55 0.48 0.48 0.49 0.48 0.40 0.35 0.37 0.40 0.42 0.42 0.36 0.31 0.30 0.31 0.32 0.33 0.32 0.32 0.37 0.42"}, "peaks_in_eV_(and_Mb)": {"r²SCAN, whole hole": "533.2 (1.16), 537.1 (0.81), 539.7 (0.52), 542.7 (0.44)", "r²SCAN, half a hole": "533.3 (1.17), 536.9 (1.02), 542.4 (0.55)", "LAK, whole hole": "533.1 (1.11), 537.1 (0.76), 542.7 (0.42)"}, "edge_eV": {"r²SCAN, whole hole": 531.71, "r²SCAN, half a hole": 531.59, "LAK, whole hole": 531.61}, "mean_energy_eV": {"r²SCAN, whole hole": 538.17, "r²SCAN, half a hole": 538.31, "LAK, whole hole": 538.13}}, "absorption_with_the_defect": {"cross-section_in_Mb_at_every_0.5_eV_from_528_eV": {"r²SCAN, whole hole": "0.00 0.00 0.00 0.00 0.03 0.14 0.27 0.39 0.68 1.03 1.04 0.78 0.56 0.53 0.62 0.62 0.56 0.57 0.63 0.64 0.57 0.50 0.53 0.55 0.52 0.48 0.48 0.51 0.49 0.44 0.39 0.34 0.31 0.31 0.33 0.35 0.37 0.38 0.43 0.48 0.48", "r²SCAN, half a hole": "0.00 0.00 0.00 0.02 0.07 0.16 0.27 0.46 0.77 1.05 1.09 0.92 0.71 0.70 0.75 0.70 0.68 0.70 0.72 0.71 0.65 0.64 0.68 0.66 0.63 0.62 0.63 0.64 0.60 0.53 0.44 0.38 0.36 0.36 0.37 0.39 0.40 0.44 0.49 0.50 0.49", "LAK, whole hole": "0.00 0.00 0.00 0.01 0.06 0.20 0.30 0.43 0.73 1.03 0.97 0.73 0.55 0.53 0.60 0.58 0.52 0.55 0.60 0.62 0.54 0.48 0.51 0.53 0.51 0.48 0.48 0.50 0.48 0.43 0.38 0.33 0.30 0.31 0.33 0.35 0.37 0.38 0.43 0.48 0.47"}, "peaks_in_eV_(and_Mb)": {"r²SCAN, whole hole": "532.7 (1.09), 535.2 (0.64), 537.3 (0.65), 539.4 (0.55)", "r²SCAN, half a hole": "532.8 (1.11), 535.0 (0.75), 537.2 (0.73), 539.1 (0.68)", "LAK, whole hole": "532.6 (1.06), 535.1 (0.61), 537.4 (0.62), 539.4 (0.53)"}, "edge_eV": {"r²SCAN, whole hole": 530.93, "r²SCAN, half a hole": 530.92, "LAK, whole hole": 530.72}, "mean_energy_eV": {"r²SCAN, whole hole": 538.34, "r²SCAN, half a hole": 538.34, "LAK, whole hole": 538.3}}, "change_from_the_perfect_film_eV": {"edge": {"r²SCAN, whole hole": -0.78, "r²SCAN, half a hole": -0.66, "LAK, whole hole": -0.89}, "mean energy": {"r²SCAN, whole hole": 0.18, "r²SCAN, half a hole": 0.03, "LAK, whole hole": 0.17}}, "run_times": ["r²SCAN ground state, with core levels and field gradients, in VASP, 2 runs (167 to 168 atoms): 502 to 615 s each on 16 vCPUs (AMD EPYC, Intel Xeon).", "r²SCAN single point with a core hole, and its absorption at that density, in VASP, 2 runs (167 to 168 atoms): 1,482 to 2,241 s each on 16 vCPUs (AMD EPYC).", "r²SCAN single point with half a core hole, and its absorption at that density, in VASP, 2 runs (167 to 168 atoms): 1,901 to 2,212 s each on 16 vCPUs (AMD EPYC, Intel Xeon).", "LAK single point with a core hole, and its absorption at that density, in VASP, 2 runs (167 to 168 atoms): 1,513 to 1,676 s each on 16 vCPUs (Intel Xeon).", "LAK ground state, with core levels and field gradients, in VASP, 2 runs (167 to 168 atoms): 606 to 1,826 s each on 16 vCPUs (AMD EPYC)."]}